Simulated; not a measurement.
{"series": "Loss of tBu from MMe3(tBu) as a radical, in the gas", "what_changes": "the central atom, M", "about": "These values are gathered from the members' own records, and the series may have further members that aren't given here. A pair of members is compared in the methods that have both. The methods disagree on it if two put it in opposite orders, each by more than any stated margin, and it's otherwise too close to tell if one is within that margin. Signs are counted likewise. A percentage is null where the mean size is within the margin. Agreement between methods doesn't show that they're right.", "quantities": [{"quantity": "the reaction's enthalpy at 298 K, in kJ/mol", "methods_and_checks": ["Single points, in Gaussian bases, on PBE0-D3(BJ) structures, with shared vibrational and spin–orbit terms. CCSD(T) is in a triple-zeta basis, with MP2's correction to quadruple zeta. A member may never have been made. The check that follows covers only the members that are marked as within it. On 36 measured main-group bond enthalpies (nearly all to H, halogens or alkyls, and none of them to Ga or In), ωB97M-V is off by a mean of 10 kJ/mol (3.1%), and passes the marks that were set beforehand."], "members": [{"member": "SiMe3(tBu)", "note": "It's within the check.", "ωB97M-V": 352.4, "PBE0-D3(BJ)": 320.5, "r²SCAN-D4": 303.7, "ωB97M(2)": 353.5, "CCSD(T)": 349.0}, {"member": "GeMe3(tBu)", "note": "It's within the check.", "ωB97M-V": 300.3, "PBE0-D3(BJ)": 282.5, "r²SCAN-D4": 266.3, "ωB97M(2)": 311.2, "CCSD(T)": 312.1}, {"member": "SnMe3(tBu)", "note": "It's within the check.", "ωB97M-V": 252.5, "PBE0-D3(BJ)": 235.5, "r²SCAN-D4": 217.3, "ωB97M(2)": 261.6, "CCSD(T)": 262.7}], "agreement": {"margin": 4.0, "all methods": {"on_each_member's_sign": {"agree": 3, "disagree": 0}, "on_each_pair's_order": {"agree": 3, "disagree": 0}}, "PBE0-D3(BJ) against ωB97M-V": {"on_each_member's_sign": {"agree": 3, "disagree": 0}, "on_each_pair's_order": {"agree": 3, "disagree": 0}, "mean_difference": -22.2, "mean_absolute_difference_as_percent_of_the_mean_size": 7.4, "mean_absolute_difference_in_changes_between_members_as_percent_of_their_mean_size": 14.9}, "r²SCAN-D4 against ωB97M-V": {"on_each_member's_sign": {"agree": 3, "disagree": 0}, "on_each_pair's_order": {"agree": 3, "disagree": 0}, "mean_difference": -39.3, "mean_absolute_difference_as_percent_of_the_mean_size": 13.0, "mean_absolute_difference_in_changes_between_members_as_percent_of_their_mean_size": 14.7}, "ωB97M(2) against ωB97M-V": {"on_each_member's_sign": {"agree": 3, "disagree": 0}, "on_each_pair's_order": {"agree": 3, "disagree": 0}, "mean_difference": 7.03, "mean_absolute_difference_as_percent_of_the_mean_size": 2.3, "mean_absolute_difference_in_changes_between_members_as_percent_of_their_mean_size": 9.8}, "CCSD(T) against ωB97M-V": {"on_each_member's_sign": {"agree": 3, "disagree": 0}, "on_each_pair's_order": {"agree": 3, "disagree": 0}, "mean_difference": 6.2, "mean_absolute_difference_as_percent_of_the_mean_size": 2.8, "mean_absolute_difference_in_changes_between_members_as_percent_of_their_mean_size": 15.2}}}, {"quantity": "the length of the bond that breaks, in Å", "methods_and_checks": ["Relaxed in PBE0-D3(BJ), in the DFT code. On 33 measured gas-phase bond lengths, PBE0-D3(BJ) is off by a mean of 0.009 Å (0.5%), and passes the marks that were set beforehand."], "members": [{"member": "SiMe3(tBu)", "PBE0-D3(BJ)": 1.906}, {"member": "GeMe3(tBu)", "PBE0-D3(BJ)": 1.983}, {"member": "SnMe3(tBu)", "PBE0-D3(BJ)": 2.182}]}]}